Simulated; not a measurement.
{"material": "amorphous MgZnO₂ on Si", "family": "amorphous insulators on silicon, germanium and other cubic channels", "design": {"channel": "Si", "host": "Zn", "guest": "Mg", "share": 0.5, "nitrogen": 0}, "what": "one periodic stack of amorphous MgZnO₂ and Si(001), with two interfaces", "formula": "Mg38Zn38O92Si88", "method": "A stack is periodic, with two abrupt interfaces on Si(001), and has no native oxide, interlayer, hydrogen or fixed charge. The insulator has just enough extra anions to take the electrons of the faces' cut bonds. The insulator was melted and quenched between the faces by the learned potential PET-MAD, with every mass set to 25 u, under restraints that keep the channel whole, its back bonds free of anions, the anions apart and the film unpolarised. Then r²SCAN relaxed it for up to about eight steps at one k-point, with the channel's inner planes held, and lined up the two sides by the potentials at their atoms. The insulator's edges are medians over 6 cells of the glass alone, which PET-MAD quenched and r²SCAN relaxed. They are from PBE0 with 1/ε∞ of exact exchange, in one snapshot of PET-MAD's zero-point and 300 K vibrations. The channel's edges are HSE06's at r²SCAN's lattice, with the valence edge raised as spin–orbit coupling raises r²SCAN's. The code is our DFT code, but for the channel's lattice and spin–orbit shift and the glass's ε∞, which are VASP's.", "check_against_measurements": {"summary": "This method failed its check, against internal photoemission from one group on 12 channels and photoemission from seven groups on silicon. Between channels, a change in the insulator's conduction edge over the channel's valence edge was 0.68 eV off (root mean square), where 0.5 was allowed and predicting no change gives 0.70. A change of insulator was 0.69 eV off for electrons, against 0.64, and 0.87 for holes, against 0.92. Without silica, both were about twice as far off as predicting no change. Against internal photoemission, the conduction edges of insulators other than silica lay 0.5 eV too low on silicon, on average, and 0.5 eV too high on germanium. Barriers for holes were 0.7 eV too high on average, and Al₂O₃'s and HfO₂'s on silicon 0.9 to 2.3 eV too high. Nine of the alloy channels weren't compared, SiGe among them. The channel's gap, which the barrier for electrons subtracts, is unchecked, as are the density, the permittivity and the bonds.", "properties": {}}, "caveats": ["The potential feels no long-range field, and it sets where the ions near the interface end up, and so the interface's dipole. Melting eight pairs again in r²SCAN moved their mean barriers by up to 0.7 eV, and the standard errors leave that out.", "A stack has a gap if r²SCAN gives it over 0.3 eV at its one k-point. The others are averaged in, and the mean is unsound if they are the majority.", "By our own rule, a cell is partly crystallised if its cations' strongest Bragg peak is over half a perfect crystal's. Glassy ones have 0.15 to 0.4 of it, and some lie between.", "The hybrid's gaps of these glasses can miss those of real films by about 2 eV either way. Silica's is 9.9 eV against a measured 8.9 (Afanas'ev and Stesmans, 2000)."], "against_photoemission": "This very pair wasn't compared. In the check's MgO on Si, the insulator's conduction edge over the channel's valence edge is 0.80 eV below one group's measured value, and the barrier for holes is 0.31 eV above what follows from that group's gap of the insulator. This design may miss by another amount.", "this_stack": {"electron_barrier_ev": -0.306, "hole_barrier_ev": 3.217, "r2scan_gap_at_one_k_point_ev": 0.18}, "mean_of_all_stacks": {"electron_barrier_ev": -0.183, "hole_barrier_ev": 3.095, "percent_with_a_gap": 50.0}, "partly_crystallised": false, "strongest_bragg_peak_of_the_cations": 0.246, "mean_atom_of_the_channel_faces": {"bonds_to_insulator_anions": 2.188, "bonds_to_insulator_cations": 0.125, "bonds_along_the_face": 0.0, "share_with_under_four_bonds": 0.0}, "largest_force_left_ev_angstrom": 0.255, "quench_ps": 15.0, "structure_from_learned_potential": {"lattice_angstrom": [[10.88, 0.0, 0.0], [0.0, 10.88, 0.0], [0.0, 0.0, 32.662]], "sites_fractional": [["Si", 0.9808, 0.9865, 0.4128], ["Si", 0.2743, 0.2897, 0.4211], ["Si", 0.0143, 0.5263, 0.4157], ["Si", 0.2232, 0.7352, 0.4165], ["Si", 0.5448, 0.0069, 0.4278], ["Si", 0.7463, 0.2275, 0.4146], ["Si", 0.4967, 0.4864, 0.418], ["Si", 0.7692, 0.7691, 0.416], ["Si", 0.1244, 0.3815, 0.3786], ["Si", 0.3552, 0.1413, 0.375], ["Si", 0.1231, 0.8751, 0.3736], ["Si", 0.3776, 0.6285, 0.3785], ["Si", 0.6304, 0.373, 0.3762], ["Si", 0.8789, 0.1255, 0.3712], ["Si", 0.6246, 0.874, 0.377], ["Si", 0.873, 0.6269, 0.3745], ["Si", 0.0054, 0.2555, 0.3338], ["Si", 0.2476, 0.0019, 0.3329], ["Si", 0.9985, 0.7503, 0.3322], ["Si", 0.2523, 0.5027, 0.3349], ["Si", 0.5014, 0.2504, 0.3339], ["Si", 0.7482, 0.9987, 0.3328], ["Si", 0.4975, 0.7518, 0.335], ["Si", 0.75, 0.4991, 0.3337], ["Si", 0.125, 0.125, 0.2915], ["Si", 0.375, 0.375, 0.2915], ["Si", 0.125, 0.625, 0.2915], ["Si", 0.375, 0.875, 0.2915], ["Si", 0.625, 0.125, 0.2915], ["Si", 0.875, 0.375, 0.2915], ["Si", 0.625, 0.625, 0.2915], ["Si", 0.875, 0.875, 0.2915], ["Si", 0.0, 0.0, 0.2498], ["Si", 0.25, 0.25, 0.2498], ["Si", 0.0, 0.5, 0.2498], ["Si", 0.25, 0.75, 0.2498], ["Si", 0.5, 0.0, 0.2498], ["Si", 0.75, 0.25, 0.2498], ["Si", 0.5, 0.5, 0.2498], ["Si", 0.75, 0.75, 0.2498], ["Si", 0.125, 0.375, 0.2082], ["Si", 0.375, 0.125, 0.2082], ["Si", 0.125, 0.875, 0.2082], ["Si", 0.375, 0.625, 0.2082], ["Si", 0.625, 0.375, 0.2082], ["Si", 0.875, 0.125, 0.2082], ["Si", 0.625, 0.875, 0.2082], ["Si", 0.875, 0.625, 0.2082], ["Si", 0.0, 0.25, 0.1665], ["Si", 0.25, 0.0, 0.1665], ["Si", 0.0, 0.75, 0.1665], ["Si", 0.25, 0.5, 0.1665], ["Si", 0.5, 0.25, 0.1665], ["Si", 0.75, 0.0, 0.1665], ["Si", 0.5, 0.75, 0.1665], ["Si", 0.75, 0.5, 0.1665], ["Si", 0.125, 0.125, 0.1249], ["Si", 0.375, 0.375, 0.1249], ["Si", 0.125, 0.625, 0.1249], ["Si", 0.375, 0.875, 0.1249], ["Si", 0.625, 0.125, 0.1249], ["Si", 0.875, 0.375, 0.1249], ["Si", 0.625, 0.625, 0.1249], ["Si", 0.875, 0.875, 0.1249], ["Si", 0.0028, 0.9956, 0.084], ["Si", 0.2554, 0.2483, 0.0791], ["Si", 0.003, 0.4921, 0.0839], ["Si", 0.2495, 0.7515, 0.0841], ["Si", 0.5063, 0.9956, 0.0791], ["Si", 0.7534, 0.2468, 0.0855], ["Si", 0.4985, 0.4989, 0.0847], ["Si", 0.7504, 0.7544, 0.0811], ["Si", 0.1211, 0.3715, 0.0375], ["Si", 0.389, 0.124, 0.0355], ["Si", 0.1273, 0.8745, 0.0415], ["Si", 0.3759, 0.6268, 0.0444], ["Si", 0.6316, 0.3776, 0.0464], ["Si", 0.8815, 0.1253, 0.0465], ["Si", 0.6339, 0.8739, 0.0319], ["Si", 0.8699, 0.6124, 0.0448], ["Si", 0.9621, 0.2658, 0.0], ["Si", 0.2405, 0.0099, 0.9982], ["Si", 0.012, 0.7183, 0.0068], ["Si", 0.2351, 0.5243, 0.002], ["Si", 0.5546, 0.235, 0.0001], ["Si", 0.6948, 0.0019, 0.972], ["Si", 0.5198, 0.712, 0.9983], ["Si", 0.7454, 0.4969, 0.9988], ["Zn", 0.5817, 0.5631, 0.6995], ["O", 0.6598, 0.016, 0.6611], ["Mg", 0.0269, 0.6398, 0.4913], ["O", 0.6285, 0.4819, 0.7488], ["Zn", 0.0548, 0.9663, 0.8634], ["O", 0.8032, 0.3666, 0.5325], ["O", 0.6766, 0.8265, 0.5946], ["Zn", 0.9323, 0.338, 0.4904], ["Zn", 0.7223, 0.0666, 0.8922], ["O", 0.0147, 0.8147, 0.5059], ["O", 0.2796, 0.5104, 0.5617], ["O", 0.5531, 0.3124, 0.9572], ["Mg", 0.2201, 0.4403, 0.8062], ["Mg", 0.575, 0.8212, 0.7529], ["O", 0.6807, 0.147, 0.9888], ["O", 0.0269, 0.5992, 0.6591], ["O", 0.4799, 0.7675, 0.5248], ["Mg", 0.4204, 0.3133, 0.6809], ["Mg", 0.2883, 0.0518, 0.5705], ["Zn", 0.4334, 0.7411, 0.6625], ["Mg", 0.1182, 0.7097, 0.8572], ["O", 0.2242, 0.0048, 0.745], ["Zn", 0.1907, 0.5462, 0.6836], ["Zn", 0.1962, 0.3231, 0.729], ["Mg", 0.8861, 0.8264, 0.9172], ["Mg", 0.4934, 0.0314, 0.6396], ["O", 0.8036, 0.2511, 0.4601], ["O", 0.0661, 0.3217, 0.5288], ["Mg", 0.4845, 0.4754, 0.9529], ["Zn", 0.692, 0.1296, 0.4943], ["O", 0.7453, 0.8852, 0.7535], ["Mg", 0.4986, 0.3787, 0.7729], ["Mg", 0.9396, 0.5671, 0.9352], ["O", 0.2786, 0.4105, 0.6571], ["Mg", 0.2085, 0.4757, 0.9083], ["O", 0.2931, 0.9265, 0.9603], ["Zn", 0.0629, 0.7754, 0.5629], ["O", 0.6023, 0.5864, 0.9884], ["Mg", 0.3832, 0.8754, 0.491], ["Zn", 0.4347, 0.6599, 0.7957], ["O", 0.4563, 0.6524, 0.6109], ["Mg", 0.2623, 0.8317, 0.7285], ["O", 0.1676, 0.866, 0.8303], ["O", 0.6588, 0.0125, 0.8382], ["O", 0.0096, 0.0289, 0.4594], ["O", 0.6087, 0.7198, 0.8039], ["Zn", 0.6233, 0.6532, 0.5886], ["O", 0.1653, 0.4894, 0.7406], ["Zn", 0.1047, 0.475, 0.5724], ["O", 0.102, 0.5687, 0.8209], ["Mg", 0.1997, 0.2521, 0.6363], ["O", 0.5911, 0.9986, 0.9355], ["Zn", 0.6926, 0.8399, 0.655], ["Mg", 0.3537, 0.6865, 0.5614], ["Zn", 0.804, 0.4232, 0.7312], ["O", 0.0571, 0.8938, 0.9185], ["Mg", 0.3007, 0.1471, 0.7713], ["Mg", 0.6843, 0.5794, 0.8971], ["O", 0.7165, 0.7567, 0.8923], ["O", 0.141, 0.0999, 0.6026], ["Mg", 0.5774, 0.909, 0.5497], ["O", 0.3817, 0.3912, 0.426], ["Zn", 0.7127, 0.5753, 0.7932], ["Zn", 0.2418, 0.3349, 0.5234], ["Zn", 0.89, 0.6897, 0.6277], ["O", 0.3882, 0.2779, 0.7392], ["O", 0.8521, 0.7841, 0.6782], ["Mg", 0.9872, 0.2345, 0.7928], ["O", 0.8727, 0.8809, 0.4241], ["O", 0.7724, 0.2344, 0.8903], ["Zn", 0.4523, 0.4104, 0.8561], ["Mg", 0.9734, 0.2726, 0.8946], ["O", 0.0351, 0.4396, 0.9103], ["O", 0.8749, 0.1131, 0.5937], ["O", 0.137, 0.639, 0.9865], ["Mg", 0.7543, 0.2939, 0.946], ["O", 0.2298, 0.8067, 0.5799], ["O", 0.7755, 0.5589, 0.6132], ["O", 0.8965, 0.8928, 0.8436], ["O", 0.5671, 0.2381, 0.5162], ["O", 0.2334, 0.6613, 0.9005], ["O", 0.1356, 0.1044, 0.9852], ["O", 0.9499, 0.3283, 0.8398], ["O", 0.396, 0.8145, 0.7719], ["Zn", 0.3711, 0.4947, 0.6165], ["Mg", 0.0046, 0.0077, 0.6317], ["O", 0.0543, 0.3536, 0.6129], ["Zn", 0.8293, 0.7413, 0.7342], ["Zn", 0.08, 0.9186, 0.7816], ["Zn", 0.6079, 0.8379, 0.8534], ["O", 0.4613, 0.7425, 0.9535], ["Mg", 0.392, 0.1454, 0.4979], ["O", 0.3612, 0.0928, 0.8253], ["Mg", 0.8624, 0.8924, 0.486], ["Zn", 0.2354, 0.8456, 0.6361], ["O", 0.9454, 0.2197, 0.9526], ["O", 0.2625, 0.7088, 0.6823], ["O", 0.9316, 0.7269, 0.9653], ["Mg", 0.8269, 0.5287, 0.5558], ["Zn", 0.8329, 0.7266, 0.8468], ["O", 0.9947, 0.5986, 0.5498], ["Mg", 0.6008, 0.6674, 0.4932], ["O", 0.2791, 0.0037, 0.5127], ["O", 0.3396, 0.2257, 0.5534], ["Zn", 0.6286, 0.4065, 0.5086], ["O", 0.8151, 0.3548, 0.6755], ["O", 0.2804, 0.3684, 0.8652], ["O", 0.5717, 0.306, 0.8246], ["O", 0.6528, 0.2537, 0.6089], ["O", 0.3819, 0.9161, 0.6675], ["Mg", 0.0451, 0.0647, 0.7157], ["O", 0.7725, 0.5217, 0.8462], ["O", 0.9671, 0.0579, 0.7737], ["O", 0.6435, 0.1212, 0.4305], ["O", 0.8205, 0.9867, 0.9441], ["O", 0.4348, 0.8419, 0.8711], ["Mg", 0.0301, 0.0603, 0.9405], ["O", 0.559, 0.5191, 0.4618], ["O", 0.5836, 0.738, 0.6968], ["O", 0.6582, 0.5665, 0.5376], ["O", 0.2632, 0.2433, 0.4682], ["O", 0.8657, 0.5838, 0.7558], ["Zn", 0.763, 0.0111, 0.7112], ["O", 0.3782, 0.1699, 0.6486], ["Zn", 0.408, 0.6776, 0.8958], ["Mg", 0.968, 0.4982, 0.854], ["Zn", 0.5321, 0.135, 0.8297], ["O", 0.1164, 0.9276, 0.672], ["O", 0.3959, 0.4988, 0.8032], ["O", 0.4762, 0.0273, 0.5792], ["O", 0.9022, 0.0722, 0.68], ["Mg", 0.505, 0.2079, 0.5748], ["Mg", 0.3395, 0.9101, 0.8237], ["Zn", 0.955, 0.4375, 0.6523], ["Zn", 0.6866, 0.4137, 0.6357], ["O", 0.9578, 0.6661, 0.8838], ["O", 0.3051, 0.4745, 0.9611], ["Mg", 0.4441, 0.9067, 0.929], ["Zn", 0.0309, 0.2096, 0.5737], ["O", 0.9609, 0.4935, 0.4613], ["O", 0.2603, 0.8023, 0.4585], ["O", 0.949, 0.8481, 0.6017], ["Zn", 0.2208, 0.2049, 0.8524], ["Zn", 0.7752, 0.2346, 0.5666], ["Mg", 0.8131, 0.9811, 0.8004], ["Zn", 0.8155, 0.9408, 0.5772], ["O", 0.8198, 0.3029, 0.7744], ["Zn", 0.275, 0.0592, 0.6852], ["O", 0.0877, 0.1313, 0.8828], ["Zn", 0.0495, 0.606, 0.7655], ["Zn", 0.7121, 0.1869, 0.751], ["O", 0.4112, 0.0524, 0.412], ["O", 0.1489, 0.1967, 0.6928], ["O", 0.7378, 0.7481, 0.4645], ["O", 0.0742, 0.7751, 0.745], ["Zn", 0.1369, 0.9397, 0.4879], ["Mg", 0.7777, 0.163, 0.648], ["Mg", 0.7655, 0.3314, 0.8363], ["O", 0.851, 0.3707, 0.9986], ["O", 0.7658, 0.4956, 0.9457], ["Mg", 0.0395, 0.7678, 0.6859], ["O", 0.1146, 0.635, 0.4333], ["O", 0.7447, 0.9802, 0.5229], ["O", 0.5098, 0.5315, 0.8959], ["Mg", 0.1836, 0.7872, 0.9414], ["O", 0.518, 0.9866, 0.4765], ["O", 0.5299, 0.4451, 0.661], ["O", 0.1702, 0.2625, 0.7904]]}, "structure_after_r2scan": {"lattice_angstrom": [[10.88, 0.0, 0.0], [0.0, 10.88, 0.0], [0.0, 0.0, 32.662]], "sites_fractional": [["Si", 0.9831, 0.9882, 0.4126], ["Si", 0.2751, 0.2914, 0.4205], ["Si", 0.0158, 0.5295, 0.4154], ["Si", 0.2253, 0.7377, 0.4166], ["Si", 0.5473, 0.0075, 0.4273], ["Si", 0.7485, 0.2278, 0.4141], ["Si", 0.4969, 0.4866, 0.4175], ["Si", 0.771, 0.7728, 0.4158], ["Si", 0.125, 0.3829, 0.3785], ["Si", 0.3568, 0.1428, 0.3749], ["Si", 0.1253, 0.8765, 0.3736], ["Si", 0.3787, 0.6298, 0.3787], ["Si", 0.6312, 0.3736, 0.3763], ["Si", 0.8814, 0.1269, 0.371], ["Si", 0.6251, 0.8746, 0.3765], ["Si", 0.8733, 0.6291, 0.3746], ["Si", 0.0066, 0.2567, 0.3332], ["Si", 0.2496, 0.0032, 0.3328], ["Si", 0.9996, 0.7517, 0.3322], ["Si", 0.2536, 0.5037, 0.3347], ["Si", 0.5019, 0.2503, 0.3338], ["Si", 0.7496, 0.9999, 0.3326], ["Si", 0.498, 0.7518, 0.3345], ["Si", 0.7508, 0.4997, 0.3335], ["Si", 0.125, 0.125, 0.2915], ["Si", 0.375, 0.375, 0.2915], ["Si", 0.125, 0.625, 0.2915], ["Si", 0.375, 0.875, 0.2915], ["Si", 0.625, 0.125, 0.2915], ["Si", 0.875, 0.375, 0.2915], ["Si", 0.625, 0.625, 0.2915], ["Si", 0.875, 0.875, 0.2915], ["Si", 0.0, 0.0, 0.2498], ["Si", 0.25, 0.25, 0.2498], ["Si", 0.0, 0.5, 0.2498], ["Si", 0.25, 0.75, 0.2498], ["Si", 0.5, 0.0, 0.2498], ["Si", 0.75, 0.25, 0.2498], ["Si", 0.5, 0.5, 0.2498], ["Si", 0.75, 0.75, 0.2498], ["Si", 0.125, 0.375, 0.2082], ["Si", 0.375, 0.125, 0.2082], ["Si", 0.125, 0.875, 0.2082], ["Si", 0.375, 0.625, 0.2082], ["Si", 0.625, 0.375, 0.2082], ["Si", 0.875, 0.125, 0.2082], ["Si", 0.625, 0.875, 0.2082], ["Si", 0.875, 0.625, 0.2082], ["Si", 0.0, 0.25, 0.1665], ["Si", 0.25, 0.0, 0.1665], ["Si", 0.0, 0.75, 0.1665], ["Si", 0.25, 0.5, 0.1665], ["Si", 0.5, 0.25, 0.1665], ["Si", 0.75, 0.0, 0.1665], ["Si", 0.5, 0.75, 0.1665], ["Si", 0.75, 0.5, 0.1665], ["Si", 0.125, 0.125, 0.1249], ["Si", 0.375, 0.375, 0.1249], ["Si", 0.125, 0.625, 0.1249], ["Si", 0.375, 0.875, 0.1249], ["Si", 0.625, 0.125, 0.1249], ["Si", 0.875, 0.375, 0.1249], ["Si", 0.625, 0.625, 0.1249], ["Si", 0.875, 0.875, 0.1249], ["Si", 0.0008, 0.0007, 0.0842], ["Si", 0.2527, 0.2478, 0.0793], ["Si", 0.0029, 0.4908, 0.084], ["Si", 0.2496, 0.7509, 0.0845], ["Si", 0.5024, 0.9973, 0.0793], ["Si", 0.757, 0.2424, 0.0847], ["Si", 0.4987, 0.4984, 0.085], ["Si", 0.749, 0.755, 0.0817], ["Si", 0.1163, 0.3664, 0.0369], ["Si", 0.3828, 0.1236, 0.0347], ["Si", 0.1263, 0.8752, 0.043], ["Si", 0.373, 0.6234, 0.0448], ["Si", 0.6312, 0.3755, 0.0471], ["Si", 0.865, 0.105, 0.0424], ["Si", 0.6287, 0.874, 0.0334], ["Si", 0.8675, 0.6119, 0.0462], ["Si", 0.9522, 0.2603, 0.0017], ["Si", 0.2337, 0.0063, 0.9973], ["Si", 0.0127, 0.7184, 0.0102], ["Si", 0.2316, 0.5202, 0.0034], ["Si", 0.5456, 0.2392, 0.0002], ["Si", 0.6908, 0.0026, 0.9767], ["Si", 0.5173, 0.7111, 0.0], ["Si", 0.7439, 0.4976, 0.9999], ["Zn", 0.5782, 0.5696, 0.6985], ["O", 0.6614, 0.0271, 0.6609], ["Mg", 0.0272, 0.6427, 0.4913], ["O", 0.6275, 0.4818, 0.7462], ["Zn", 0.1128, 0.9823, 0.8725], ["O", 0.8052, 0.3698, 0.5319], ["O", 0.6757, 0.8331, 0.5951], ["Zn", 0.9349, 0.3404, 0.4897], ["Zn", 0.6852, 0.0733, 0.8958], ["O", 0.0146, 0.8171, 0.5059], ["O", 0.2804, 0.51, 0.5601], ["O", 0.5428, 0.3197, 0.9581], ["Mg", 0.219, 0.4492, 0.8054], ["Mg", 0.567, 0.8254, 0.7516], ["O", 0.6694, 0.1524, 0.9872], ["O", 0.0264, 0.6068, 0.6593], ["O", 0.4815, 0.7698, 0.5251], ["Mg", 0.4158, 0.3198, 0.68], ["Mg", 0.2944, 0.0648, 0.5719], ["Zn", 0.4317, 0.7518, 0.6606], ["Mg", 0.1065, 0.7143, 0.8576], ["O", 0.2336, 0.0126, 0.7402], ["Zn", 0.1921, 0.5561, 0.6852], ["Zn", 0.1892, 0.3283, 0.7294], ["Mg", 0.8751, 0.8181, 0.9194], ["Mg", 0.498, 0.0434, 0.6366], ["O", 0.8072, 0.2526, 0.4595], ["O", 0.0675, 0.3237, 0.5283], ["Mg", 0.4811, 0.4835, 0.9539], ["Zn", 0.6948, 0.1336, 0.4944], ["O", 0.7311, 0.8963, 0.7508], ["Mg", 0.4951, 0.384, 0.7708], ["Mg", 0.9487, 0.5662, 0.9403], ["O", 0.2746, 0.4195, 0.6567], ["Mg", 0.2152, 0.4839, 0.9086], ["O", 0.2827, 0.9237, 0.9581], ["Zn", 0.0575, 0.7761, 0.5636], ["O", 0.6045, 0.5881, 0.9893], ["Mg", 0.3841, 0.878, 0.4918], ["Zn", 0.4327, 0.6652, 0.7948], ["O", 0.4566, 0.6556, 0.6098], ["Mg", 0.2504, 0.8335, 0.7322], ["O", 0.1722, 0.8703, 0.8321], ["O", 0.6646, 0.0078, 0.8387], ["O", 0.015, 0.0301, 0.4591], ["O", 0.6056, 0.7201, 0.8014], ["Zn", 0.6234, 0.659, 0.5881], ["O", 0.1585, 0.4954, 0.741], ["Zn", 0.1058, 0.4799, 0.5726], ["O", 0.0932, 0.5693, 0.822], ["Mg", 0.195, 0.2592, 0.6376], ["O", 0.5869, 0.9946, 0.9387], ["Zn", 0.6918, 0.8496, 0.6561], ["Mg", 0.3532, 0.6863, 0.5606], ["Zn", 0.805, 0.4228, 0.7313], ["O", 0.0406, 0.9002, 0.9169], ["Mg", 0.3026, 0.1515, 0.7687], ["Mg", 0.685, 0.5837, 0.8994], ["O", 0.7191, 0.7601, 0.8905], ["O", 0.1426, 0.1061, 0.6029], ["Mg", 0.5797, 0.9141, 0.5488], ["O", 0.3838, 0.3936, 0.4274], ["Zn", 0.707, 0.5719, 0.792], ["Zn", 0.2438, 0.3428, 0.5227], ["Zn", 0.8858, 0.696, 0.6292], ["O", 0.3837, 0.2866, 0.7376], ["O", 0.8474, 0.7887, 0.68], ["Mg", 0.9906, 0.2308, 0.7992], ["O", 0.8727, 0.8857, 0.4241], ["O", 0.7302, 0.2372, 0.891], ["Zn", 0.4595, 0.4211, 0.8544], ["Mg", 0.0073, 0.2731, 0.8998], ["O", 0.045, 0.4427, 0.9132], ["O", 0.8774, 0.1186, 0.5944], ["O", 0.1307, 0.6327, 0.9882], ["Mg", 0.748, 0.2955, 0.9462], ["O", 0.2244, 0.796, 0.58], ["O", 0.7741, 0.5653, 0.6131], ["O", 0.9022, 0.8338, 0.8171], ["O", 0.5701, 0.2442, 0.5138], ["O", 0.227, 0.67, 0.9007], ["O", 0.1259, 0.0966, 0.9831], ["O", 0.9408, 0.3214, 0.8469], ["O", 0.3924, 0.8202, 0.7721], ["Zn", 0.3719, 0.5003, 0.6169], ["Mg", 0.0052, 0.0149, 0.6326], ["O", 0.0511, 0.3595, 0.6125], ["Zn", 0.8222, 0.7506, 0.7375], ["Zn", 0.0484, 0.8994, 0.7893], ["Zn", 0.6066, 0.834, 0.8522], ["O", 0.4612, 0.7403, 0.9546], ["Mg", 0.3909, 0.1492, 0.4978], ["O", 0.3739, 0.0976, 0.8218], ["Mg", 0.8641, 0.8958, 0.4862], ["Zn", 0.2278, 0.8445, 0.6353], ["O", 0.9368, 0.2178, 0.9522], ["O", 0.2675, 0.7167, 0.6841], ["O", 0.9405, 0.7354, 0.9671], ["Mg", 0.8274, 0.531, 0.5562], ["Zn", 0.8322, 0.7059, 0.8458], ["O", 0.9938, 0.6007, 0.5494], ["Mg", 0.6013, 0.6707, 0.4928], ["O", 0.2819, 0.0057, 0.5145], ["O", 0.344, 0.2334, 0.5518], ["Zn", 0.6337, 0.4115, 0.507], ["O", 0.8165, 0.3599, 0.6748], ["O", 0.287, 0.3844, 0.8636], ["O", 0.5725, 0.3128, 0.8213], ["O", 0.6553, 0.2613, 0.6083], ["O", 0.3811, 0.9236, 0.6566], ["Mg", 0.0504, 0.0662, 0.7186], ["O", 0.7681, 0.5243, 0.8462], ["O", 0.9652, 0.0585, 0.7762], ["O", 0.6475, 0.1206, 0.4303], ["O", 0.8133, 0.9786, 0.948], ["O", 0.436, 0.845, 0.8713], ["Mg", 0.9867, 0.0408, 0.952], ["O", 0.561, 0.5227, 0.4611], ["O", 0.579, 0.7438, 0.6958], ["O", 0.6608, 0.571, 0.5371], ["O", 0.261, 0.2439, 0.4674], ["O", 0.859, 0.5883, 0.7547], ["Zn", 0.764, 0.0233, 0.7117], ["O", 0.3756, 0.177, 0.647], ["Zn", 0.4026, 0.682, 0.897], ["Mg", 0.9679, 0.4937, 0.8583], ["Zn", 0.5484, 0.1369, 0.8228], ["O", 0.1128, 0.9279, 0.6716], ["O", 0.395, 0.5046, 0.8008], ["O", 0.4845, 0.0399, 0.5763], ["O", 0.9044, 0.0791, 0.6816], ["Mg", 0.5106, 0.2194, 0.5722], ["Mg", 0.3444, 0.9149, 0.8234], ["Zn", 0.9567, 0.445, 0.6529], ["Zn", 0.6863, 0.42, 0.6363], ["O", 0.953, 0.663, 0.8878], ["O", 0.3029, 0.4781, 0.9616], ["Mg", 0.4399, 0.904, 0.9307], ["Zn", 0.0344, 0.2143, 0.5734], ["O", 0.9615, 0.4968, 0.461], ["O", 0.2618, 0.8044, 0.4591], ["O", 0.9465, 0.8529, 0.6024], ["Zn", 0.2502, 0.218, 0.8488], ["Zn", 0.7808, 0.2413, 0.5674], ["Mg", 0.8083, 0.9734, 0.7995], ["Zn", 0.8149, 0.9469, 0.578], ["O", 0.827, 0.3083, 0.776], ["Zn", 0.278, 0.0605, 0.6833], ["O", 0.1165, 0.149, 0.8774], ["Zn", 0.0392, 0.6084, 0.7669], ["Zn", 0.7078, 0.1959, 0.7582], ["O", 0.4148, 0.0571, 0.4124], ["O", 0.1445, 0.2029, 0.6927], ["O", 0.7393, 0.7508, 0.4643], ["O", 0.0752, 0.7762, 0.7454], ["Zn", 0.1393, 0.942, 0.4894], ["Mg", 0.7819, 0.1723, 0.6488], ["Mg", 0.7605, 0.3328, 0.8396], ["O", 0.8445, 0.3682, 0.9986], ["O", 0.7701, 0.5022, 0.9469], ["Mg", 0.0318, 0.7736, 0.6874], ["O", 0.1171, 0.6369, 0.4332], ["O", 0.7481, 0.9849, 0.5228], ["O", 0.5097, 0.5382, 0.8963], ["Mg", 0.1652, 0.7875, 0.9427], ["O", 0.5211, 0.9844, 0.4759], ["O", 0.5275, 0.4498, 0.66], ["O", 0.1718, 0.2687, 0.7902]]}, "definitions": "The barrier for holes is the channel's valence edge less the insulator's, and that for electrons is the insulator's conduction edge less the channel's. By our own rule, the glass's valence edge passes over one filled level for every 20 anions, which in oxides usually puts it 0.2 to 0.7 eV under the highest, and with nitrogen can put it further. Its conduction edge passes over up to as many empty levels that are spread over fewer than ten atoms.", "run_times": ["r²SCAN and HSE06 on the channel's crystal in our DFT code (8 atoms): 26 s on 16 vCPUs (Intel Xeon).", "melt, quench and vibrations of the glass with PET-MAD, 6 runs (136 atoms): 1,378 to 4,436 s each on 4 vCPUs (AMD EPYC, Intel Xeon).", "r²SCAN relaxation of the glass in our DFT code, 6 runs (136 atoms): 295 to 636 s each on 16 vCPUs (AMD EPYC, Intel Xeon).", "levels of the glass in our DFT code, once with HSE06 and twice with dielectric-dependent PBE0, 6 runs (136 atoms): 418 to 1,185 s each on 16 vCPUs (AMD EPYC, Intel Xeon).", "melt and quench of the insulator on the channel with PET-MAD, 10 runs (256 atoms): 845 to 4,415 s each on 16 vCPUs (AMD EPYC, Intel Xeon).", "r²SCAN relaxation of the stack in our DFT code, 10 runs (256 atoms): 125 to 517 s each on 16 vCPUs (AMD EPYC, Intel Xeon)."]}